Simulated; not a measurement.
{"formula": "Sr2ZnO3", "space_group": "C2/c", "property": "infrared spectrum", "method": {"name": "r²SCAN, from the harmonic vibrations at Γ and the Born charges", "program": "dft", "known_error": "In our tests of r²SCAN on 200 measured infrared and Raman lines of 41 crystals, half of the frequencies were within 1.6% and nine in ten within 7%, soft ones worst, but no intensity was compared with a measurement."}, "notes": ["By symmetry, the optical modes are 17Ag + 19Bg, seen in Raman spectra alone; and 16Au + 17Bu, seen in infrared spectra alone.", "Only a few kinds of bond are examined in naming a mode's motion, so it may also stretch others.", "The lines are at their harmonic, transverse frequencies. Stability away from Γ wasn't calculated. Intensities are areas, averaged over directions and for a mole of the formula as it's written. A relative one has the largest as 100, and is null where symmetry forbids the line. Brackets give the direction of the field that is absorbed. Only the main shares of the kinetic energy are given.", "The remaining notes are on the crystal's structure and ground state.", "The gap in r²SCAN is typically 20 to 30% too narrow, by our tests."], "caution": "Some of these results are doubtful; see the notes after them.", "values": {"infrared_active_lines": 33, "strongest_line_cm-1": 261, "its_intensity_km_per_mol": 379, "total_intensity_km_per_mol": 3337, "highest_polar_longitudinal_frequency_cm-1": 668, "lines": [{"frequency_cm-1": 60, "symmetry": "Bg", "relative_intensity": null, "raman_active": true, "kinetic_energy": "Sr 58%, Zn 29%"}, {"frequency_cm-1": 80, "symmetry": "Bu (⊥ b)", "relative_intensity": 0, "raman_active": false, "kinetic_energy": "Sr 78%"}, {"frequency_cm-1": 85, "symmetry": "Au (∥ b)", "relative_intensity": 0, "raman_active": false, "kinetic_energy": "Sr 90%"}, {"frequency_cm-1": 94, "symmetry": "Ag", "relative_intensity": null, "raman_active": true, "kinetic_energy": "Sr 60%, Zn 28%"}, {"frequency_cm-1": 98, "symmetry": "Ag", "relative_intensity": null, "raman_active": true, "kinetic_energy": "Sr 83%"}, {"frequency_cm-1": 114, "symmetry": "Bg", "relative_intensity": null, "raman_active": true, "kinetic_energy": "Sr 83%, Zn 15%"}, {"frequency_cm-1": 117, "symmetry": "Bu (⊥ b)", "relative_intensity": 14, "raman_active": false, "kinetic_energy": "Sr 74%, O 19%"}, {"frequency_cm-1": 121, "symmetry": "Ag", "relative_intensity": null, "raman_active": true, "kinetic_energy": "Sr 87%"}, {"frequency_cm-1": 122, "symmetry": "Bg", "relative_intensity": null, "raman_active": true, "kinetic_energy": "Sr 69%, Zn 27%"}, {"frequency_cm-1": 123, "symmetry": "Au (∥ b)", "relative_intensity": 0, "raman_active": false, "kinetic_energy": "Sr 88%"}, {"frequency_cm-1": 124, "symmetry": "Bu (⊥ b)", "relative_intensity": 3, "raman_active": false, "kinetic_energy": "Sr 77%"}, {"frequency_cm-1": 128, "symmetry": "Bg", "relative_intensity": null, "raman_active": true, "kinetic_energy": "Sr 45%, Zn 36%, O 19%"}, {"frequency_cm-1": 131, "symmetry": "Bu (⊥ b)", "relative_intensity": 38, "raman_active": false, "kinetic_energy": "Zn 45%, Sr 40%"}, {"frequency_cm-1": 132, "symmetry": "Au (∥ b)", "relative_intensity": 6, "raman_active": false, "kinetic_energy": "Sr 84%"}, {"frequency_cm-1": 135, "symmetry": "Ag", "relative_intensity": null, "raman_active": true, "kinetic_energy": "Sr 79%"}, {"frequency_cm-1": 139, "symmetry": "Bg", "relative_intensity": null, "raman_active": true, "kinetic_energy": "Sr 91%"}, {"frequency_cm-1": 147, "symmetry": "Bg", "relative_intensity": null, "raman_active": true, "kinetic_energy": "Sr 50%, Zn 38%"}, {"frequency_cm-1": 151, "symmetry": "Au (∥ b)", "relative_intensity": 0, "raman_active": false, "kinetic_energy": "Sr 68%, O 22%"}, {"frequency_cm-1": 151, "symmetry": "Bg", "relative_intensity": null, "raman_active": true, "kinetic_energy": "Sr 68%, O 25%"}, {"frequency_cm-1": 157, "symmetry": "Au (∥ b)", "relative_intensity": 1, "raman_active": false, "kinetic_energy": "Sr 73%, Zn 23%"}, {"frequency_cm-1": 158, "symmetry": "Bu (⊥ b)", "relative_intensity": 24, "raman_active": false, "kinetic_energy": "Sr 59%, O 34%"}, {"frequency_cm-1": 162, "symmetry": "Ag", "relative_intensity": null, "raman_active": true, "kinetic_energy": "Sr 73%, Zn 22%"}, {"frequency_cm-1": 165, "symmetry": "Ag", "relative_intensity": null, "raman_active": true, "kinetic_energy": "O 64%, Sr 23%"}, {"frequency_cm-1": 172, "symmetry": "Bg", "relative_intensity": null, "raman_active": true, "kinetic_energy": "O 48%, Sr 35%, Zn 17%"}, {"frequency_cm-1": 177, "symmetry": "Au (∥ b)", "relative_intensity": 37, "raman_active": false, "kinetic_energy": "O 43%, Sr 30%, Zn 26%"}, {"frequency_cm-1": 178, "symmetry": "Bu (⊥ b)", "relative_intensity": 3, "raman_active": false, "kinetic_energy": "Sr 55%, O 43%"}, {"frequency_cm-1": 180, "symmetry": "Bu (⊥ b)", "relative_intensity": 20, "raman_active": false, "kinetic_energy": "Zn 46%, Sr 37%, O 16%"}, {"frequency_cm-1": 181, "symmetry": "Ag", "relative_intensity": null, "raman_active": true, "kinetic_energy": "Sr 65%, Zn 22%"}, {"frequency_cm-1": 182, "symmetry": "Bg", "relative_intensity": null, "raman_active": true, "kinetic_energy": "Zn 45%, O 29%, Sr 26%"}, {"frequency_cm-1": 186, "symmetry": "Au (∥ b)", "relative_intensity": 16, "raman_active": false, "kinetic_energy": "Sr 44%, O 33%, Zn 23%"}, {"frequency_cm-1": 189, "symmetry": "Ag", "relative_intensity": null, "raman_active": true, "kinetic_energy": "Sr 62%, Zn 22%, O 16%"}, {"frequency_cm-1": 198, "symmetry": "Bu (⊥ b)", "relative_intensity": 39, "raman_active": false, "kinetic_energy": "Zn 42%, Sr 34%, O 25%"}, {"frequency_cm-1": 199, "symmetry": "Bg", "relative_intensity": null, "raman_active": true, "kinetic_energy": "Sr 57%, Zn 33%"}, {"frequency_cm-1": 209, "symmetry": "Au (∥ b)", "relative_intensity": 2, "raman_active": false, "kinetic_energy": "Zn 37%, O 36%, Sr 26%"}, {"frequency_cm-1": 211, "symmetry": "Bu (⊥ b)", "relative_intensity": 89, "raman_active": false, "kinetic_energy": "O 55%, Zn 30%"}, {"frequency_cm-1": 212, "symmetry": "Ag", "relative_intensity": null, "raman_active": true, "kinetic_energy": "O 41%, Sr 34%, Zn 25%"}, {"frequency_cm-1": 224, "symmetry": "Au (∥ b)", "relative_intensity": 0, "raman_active": false, "kinetic_energy": "O 48%, Zn 44%"}, {"frequency_cm-1": 233, "symmetry": "Bg", "relative_intensity": null, "raman_active": true, "kinetic_energy": "O 88%"}, {"frequency_cm-1": 235, "symmetry": "Bu (⊥ b)", "relative_intensity": 93, "raman_active": false, "kinetic_energy": "O 88%"}, {"frequency_cm-1": 235, "symmetry": "Ag", "relative_intensity": null, "raman_active": true, "kinetic_energy": "Zn 63%, O 20%, Sr 17%"}, {"frequency_cm-1": 242, "symmetry": "Au (∥ b)", "relative_intensity": 4, "raman_active": false, "kinetic_energy": "Zn 54%, O 32%"}, {"frequency_cm-1": 248, "symmetry": "Ag", "relative_intensity": null, "raman_active": true, "kinetic_energy": "O 71%, Zn 22%"}, {"frequency_cm-1": 261, "symmetry": "Bg", "relative_intensity": null, "raman_active": true, "kinetic_energy": "O 90%"}, {"frequency_cm-1": 261, "symmetry": "Bu (⊥ b)", "relative_intensity": 100, "raman_active": false, "kinetic_energy": "O 89%"}, {"frequency_cm-1": 282, "symmetry": "Au (∥ b)", "relative_intensity": 51, "raman_active": false, "kinetic_energy": "O 93%"}, {"frequency_cm-1": 283, "symmetry": "Bg", "relative_intensity": null, "raman_active": true, "kinetic_energy": "O 96%"}, {"frequency_cm-1": 294, "symmetry": "Au (∥ b)", "relative_intensity": 15, "raman_active": false, "kinetic_energy": "O 85%"}, {"frequency_cm-1": 295, "symmetry": "Ag", "relative_intensity": null, "raman_active": true, "kinetic_energy": "O 84%"}, {"frequency_cm-1": 299, "symmetry": "Bu (⊥ b)", "relative_intensity": 8, "raman_active": false, "kinetic_energy": "O 94%"}, {"frequency_cm-1": 311, "symmetry": "Ag", "relative_intensity": null, "raman_active": true, "kinetic_energy": "O 89%"}, {"frequency_cm-1": 323, "symmetry": "Bg", "relative_intensity": null, "raman_active": true, "kinetic_energy": "O 95%"}, {"frequency_cm-1": 336, "symmetry": "Bu (⊥ b)", "relative_intensity": 2, "raman_active": false, "kinetic_energy": "O 93%"}, {"frequency_cm-1": 356, "symmetry": "Ag", "relative_intensity": null, "raman_active": true, "kinetic_energy": "O 96%"}, {"frequency_cm-1": 360, "symmetry": "Au (∥ b)", "relative_intensity": 31, "raman_active": false, "kinetic_energy": "O 93%"}, {"frequency_cm-1": 377, "symmetry": "Bg", "relative_intensity": null, "raman_active": true, "kinetic_energy": "O 93%"}, {"frequency_cm-1": 401, "symmetry": "Ag", "relative_intensity": null, "raman_active": true, "kinetic_energy": "O 84%, Zn 15%", "motion": "stretches Zn–O"}, {"frequency_cm-1": 403, "symmetry": "Au (∥ b)", "relative_intensity": 87, "raman_active": false, "kinetic_energy": "O 82%, Zn 17%", "motion": "stretches Zn–O"}, {"frequency_cm-1": 441, "symmetry": "Bu (⊥ b)", "relative_intensity": 64, "raman_active": false, "kinetic_energy": "O 93%", "motion": "stretches Zn–O"}, {"frequency_cm-1": 460, "symmetry": "Bg", "relative_intensity": null, "raman_active": true, "kinetic_energy": "O 93%", "motion": "stretches Zn–O"}, {"frequency_cm-1": 480, "symmetry": "Ag", "relative_intensity": null, "raman_active": true, "kinetic_energy": "O 91%", "motion": "stretches Zn–O"}, {"frequency_cm-1": 484, "symmetry": "Bu (⊥ b)", "relative_intensity": 26, "raman_active": false, "kinetic_energy": "O 94%", "motion": "stretches Zn–O"}, {"frequency_cm-1": 499, "symmetry": "Au (∥ b)", "relative_intensity": 55, "raman_active": false, "kinetic_energy": "O 94%", "motion": "stretches Zn–O"}, {"frequency_cm-1": 512, "symmetry": "Bg", "relative_intensity": null, "raman_active": true, "kinetic_energy": "O 91%", "motion": "stretches Zn–O"}, {"frequency_cm-1": 518, "symmetry": "Bg", "relative_intensity": null, "raman_active": true, "kinetic_energy": "O 93%", "motion": "stretches Zn–O"}, {"frequency_cm-1": 530, "symmetry": "Bu (⊥ b)", "relative_intensity": 30, "raman_active": false, "kinetic_energy": "O 93%", "motion": "stretches Zn–O"}, {"frequency_cm-1": 531, "symmetry": "Ag", "relative_intensity": null, "raman_active": true, "kinetic_energy": "O 97%", "motion": "stretches Zn–O"}, {"frequency_cm-1": 564, "symmetry": "Au (∥ b)", "relative_intensity": 2, "raman_active": false, "kinetic_energy": "O 92%", "motion": "stretches Zn–O"}, {"frequency_cm-1": 651, "symmetry": "Bu (⊥ b)", "relative_intensity": 20, "raman_active": false, "kinetic_energy": "O 97%", "motion": "stretches Zn–O"}, {"frequency_cm-1": 657, "symmetry": "Bg", "relative_intensity": null, "raman_active": true, "kinetic_energy": "O 95%", "motion": "stretches Zn–O"}]}, "structure": {"cell": {"a": 5.593, "b": 10.889, "c": 11.909, "beta": 93.98}, "sites": [["Sr", "8f", 0.2325, 0.1045, 0.4255], ["Sr", "8f", 0.231, 0.2086, 0.8482], ["Zn", "8f", 0.2214, 0.4952, 0.3384], ["O", "4e", 0, 0.6065, 0.25], ["O", "4e", 0, 0.9872, 0.25], ["O", "8f", 0.1754, 0.3208, 0.3695], ["O", "8f", 0.2224, 0.0998, 0.0282]], "relaxed_in": "r²SCAN", "starting_structure": "a calculated one from the Alexandria database"}, "ground_state": {"method": "r²SCAN", "program": "dft", "energy_above_hull_meV_per_atom": 10, "magnetic_order": "none"}, "notes_on_the_results": {"notes": ["The second strongest line, at 235 cm⁻¹, is 93% as strong as the strongest, so a small error could make them change places.", "The Born charges, as means over directions and each element's atoms, are 2.45 for Sr, 1.81 for Zn and −2.24 for O. A line's dipole needn't follow from the mean Born charges, since their principal values run from −2.72 to −1.82 for O."]}, "run_times": {"this_property": ["r²SCAN DFPT Γ-point phonons, permittivity and Born charges with their ground state (24 atoms, 30 k-points, further k-points of its own for the field's response): 74 s on 16 vCPUs (AMD EPYC)."]}}